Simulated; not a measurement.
{"formula": "ZrTaTe4", "space_group": "P-3m1", "property": "relaxed structure and formation energy", "method": {"name": "r²SCAN+rVV10", "program": "dft", "known_error": "On layered crystals in our tests, it missed measured formation enthalpies by 0.08 eV per atom and volumes by 1.9% on average. Its competing phases and elements may have used any of our builds. Put on one zero, their energies agreed within 0.13 meV per atom in nine of ten, but about one magnetic run in fifty ended in another state."}, "notes": ["A learned potential took the relaxation's first steps, and DFT finished it. No distortion of lower symmetry was looked for, except any that an order of spins or orbitals brings, so the crystal may be unstable against one.", "The values with spin–orbit coupling rest on a further run, with no atom moved. All the others leave it out.", "The hull is built from a list of measured and predicted phases of these elements, in the same method. Most of those were relaxed by a learned potential and then loosely by DFT, which in a few left the potential's cell as it was.", "In our tests the cohesive energies of 22 transition metals missed by 0.4 eV per atom on average, and a compound carries its elements' errors in proportion.", "The states at the Fermi level are averaged over about 0.1 eV.", "A label such as Te1 counts that element's sites, in the structure's order.", "Through its 6 Te, Zr shares edges with 6 Zr. Through its 6 Te, Ta shares edges with 6 Ta.", "The formation energy is relative to ω-Zr (lower in r²SCAN+rVV10 than its usual form), bcc Ta and trigonal Te.", "Our list of phases has no other structure of this formula, so none was compared."], "values": {"formation_energy_eV_per_atom": -0.7, "energy_above_hull_meV_per_atom": 43, "cohesive_energy_eV_per_atom": 4.76, "band_gap_eV": 0.0, "states_at_fermi_level_per_eV_per_atom": 0.57, "unenhanced_sommerfeld_coefficient_mJ_per_K2_per_mol_of_atoms": 1.35, "density_g_per_cm3": 7.51, "volume_Å3_per_atom": 28.85, "magnetic_order": "none", "formation_energy_with_spin_orbit_eV_per_atom": -0.696, "band_gap_with_spin_orbit_eV": 0.0, "states_at_fermi_level_with_spin_orbit_per_eV_per_atom": 0.58, "dimensions_of_bonding": 2, "is_polar": false, "nearest_neighbours_Å": {"Ta–Te": 2.81, "Zr–Te": 2.88}, "neighbours": {"Zr": "6 Te at 2.88 Å [ZrTe₆ octahedron, angles 83 to 97°]", "Ta": "6 Te at 2.81 Å [TaTe₆ octahedron, angles 86 to 94°]", "Te1": "3 Zr at 2.88 Å", "Te2": "3 Ta at 2.81 Å"}, "shortest_distances_of_other_pairs_Å": {"Zr–Zr": 3.83, "Ta–Ta": 3.83}, "lowest_mixture_of_other_formulas": [{"formula": "TaTe2", "space_group": "C2/m", "share_of_atoms": 0.5, "formation_energy_eV_per_atom": -0.428, "structure_is_from": "the Materials Project"}, {"formula": "ZrTe2", "space_group": "P-3m1", "share_of_atoms": 0.5, "formation_energy_eV_per_atom": -1.057, "structure_is_from": "the Materials Project"}], "energy_above_that_mixture_meV_per_atom": 43}, "structure": {"cell": {"a": 3.831, "c": 13.618}, "sites": [["Zr", "1a", 0, 0, 0], ["Ta", "1b", 0, 0, 0.5], ["Te", "2d", "1/3", "2/3", 0.1355], ["Te", "2d", "1/3", "2/3", 0.6277]], "relaxed_in": "r²SCAN+rVV10", "before_relaxation": {"source": "a calculated one from the Materials Project", "space_group": "P-3m1", "cell": {"a": 3.833, "c": 14.508}, "sites": [["Zr", "1a", 0, 0, 0], ["Ta", "1b", 0, 0, 0.5], ["Te", "2d", "1/3", "2/3", 0.1287], ["Te", "2d", "1/3", "2/3", 0.622]]}}, "notes_on_the_results": {"notes": ["The strongest bonds, judged by their lengths, form layers, and the shortest contact between those is Te–Te at 3.91 Å.", "Weak moments appear on a coarse mesh of k-points, but not on the finest."]}, "run_times": {"relaxation_and_ground_state": ["The learned potential PET-MAD, first guess at the structure, which DFT may not use (6 atoms): 12 s on 4 vCPUs (AMD EPYC).", "r²SCAN+rVV10 single point, 17 runs: from 5 s (6 atoms, 96 k-points, spin-polarised, light settings) to 4.1 min (24 atoms, 72 k-points, spin-polarised, light settings) on 4 vCPUs, summing to 8.2 min.", "r²SCAN+rVV10 relaxation, 4 runs (6 atoms, 7 steps): from 32 s (225 k-points, spin-polarised) to 2.3 min (676 k-points, spin-polarised) on 4 vCPUs, summing to 4.7 min.", "r²SCAN+rVV10 single point (12 atoms, 150 k-points, spin-polarised, light settings): 5.3 min on 4 vCPUs (AMD EPYC 7R43).", "r²SCAN+rVV10 single point with band energies (6 atoms, 300 k-points, bands at 178 k-points): 23 s on 4 vCPUs (Intel Xeon 6975P-C).", "r²SCAN+rVV10 single point with density of states (6 atoms, 144 k-points, 1,152-point k-mesh for the density of states): 12 s on 4 vCPUs (AMD EPYC).", "r²SCAN+rVV10+SOC single point with density of states (6 atoms, 144 k-points, 1,152-point k-mesh for the density of states): 34 s on 4 vCPUs (AMD EPYC).", "Together these used 78 vCPU-minutes."]}}